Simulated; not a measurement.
{"formula": "CuMnBr3", "space_group": "P2_1/m", "property": "band gap", "method": {"name": "HSE06, without phonons or spin–orbit coupling", "program": "dft", "known_error": "In our tests on 44 magnetic insulators of 3d metals, HSE06 missed the measured gap, mostly an edge of absorption, by 0.7 eV on average, and was usually too wide."}, "notes": ["Whether the gap is direct is judged in the zone of the magnetic cell, which is twice as large as the crystal's primitive cell and folds its bands.", "Excitations within a partly filled d shell can absorb light far below this gap.", "The remaining notes are on the crystal's structure and ground state.", "r²SCAN binds monovalent Cu in halides too weakly against divalent Cu and the metal, by 0.3 to 0.5 eV for each Cu atom in our tests against measurement. So it makes the real CuCl, CuBr and CuI unstable, and halides with less Cu too stable.", "r²SCAN+U+rVV10 can choose the wrong magnetic order, or give one to a crystal that really has none."], "caution": "The crystal's structure or ground state is in some doubt; see the notes after the results.", "values": {"band_gap_eV": 3.3, "gap_type": "direct", "least_direct_gap_eV": 3.3, "sizes_of_the_largest_moments_within_atomic_spheres_μB": {"Mn": 4.55}}, "structure": {"cell": {"a": 6.693, "b": 3.891, "c": 9.446, "beta": 88.54}, "sites": [["Cu", "2e", -0.0829, 0.25, 0.0719], ["Mn", "2e", 0.5675, 0.25, 0.6702], ["Br", "2e", 0.2615, 0.25, 0.493], ["Br", "2e", 0.5693, 0.25, 0.1626], ["Br", "2e", 0.9243, 0.25, 0.8132]], "relaxed_in": "r²SCAN+U+rVV10 (U = 1.7 eV on Mn)", "starting_structure": "a calculated one from the Alexandria database"}, "ground_state": {"method": "r²SCAN+U+rVV10", "program": "dft", "energy_above_hull_meV_per_atom": 34, "band_gap_eV": 2.1, "magnetic_order": "antiferromagnetic"}, "notes_on_the_results": {"notes": ["The remaining notes are on the crystal's structure and ground state.", "The crystal's relaxation moved far from the starting structure.", "The crystal's strongest bonds, judged by their lengths, formed layers before its relaxation, and now form a three-dimensional network."]}, "run_times": {"this_property": ["HSE06 single point with band energies (20 atoms, 18 k-points, bands at 7 k-points, spin-polarised): 69 s on 16 vCPUs (Intel Xeon)."]}}